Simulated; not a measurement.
{"reaction": "SeCl(OtBu) → SeCl + OtBu", "what": "Loss of OtBu from (tert-butoxo)chloroselenium as a radical, in the gas", "ligands": {"OtBu": "tert-butoxo"}, "about": "Each species is calculated as one uncharged molecule in vacuum, in its lowest form found, whatever its form in a real solid, liquid or vapour. Molecules are chosen to fill series, and some have never been made.", "series": ["Loss of OtBu from MCl(OtBu) as a radical, in the gas", "Loss of X from SeClX as a radical, in the gas", "Loss of OtBu from Se(OtBu)Z as a radical, in the gas"], "method": {"program": "The DFT code, in Gaussian basis sets, with all electrons and scalar relativity (X2C).", "structures": "Shapes, conformers and spins were searched with the learned potential OrbMol-v2. The lowest few of each spin were then relaxed in PBE0-D3(BJ), which also gave the harmonic vibrations. That used x2c-TZVPPall on C and H, and the energies' basis on other atoms.", "energies": "Single points on those structures, each with a search for lower electronic states, in x2c-TZVPPall (quadruple zeta from K on) with added diffuse functions, and with no counterpoise correction. Open shells are unrestricted, and so is a singlet where that lowers it. Each species has the spin that is lowest in ωB97M-V, which is the main method. ωB97M(2) is a double hybrid.", "CCSD(T)": "On restricted Hartree–Fock orbitals, in x2c-TZVPPall, plus MP2's change on going to x2c-QZVPPall with added diffuse functions. Hf to Hg instead have cc-pwCVTZ-PP and cc-pwCVQZ-PP, with core potentials. The valence is correlated, with any shells just under it, and the rest is frozen. It isn't extrapolated to a complete basis.", "thermal_terms": "An ideal gas at 1 bar, of rigid rotors with PBE0-D3(BJ)'s unscaled harmonic vibrations. The entropy of modes under about 100 cm⁻¹ is damped by Grimme's formula. Only one conformer counts, so entropies and free energies of floppy molecules are rough. All the methods share these terms, and the spin–orbit shift.", "charges_and_bond_orders": "Intrinsic charges and spin populations come from the DFT code's own form of intrinsic atomic orbitals, and bond orders are Wiberg–Mayer indices in similar orbitals.", "spin_orbit_coupling": "Only degenerate radicals' first-order lowering is counted, from their PBE0 orbitals, or for a free atom from the DFT code's built-in PBE atom."}, "check_against_measurements": "This reaction counts as unchecked, as the check had too few cases like it. On 36 measured main-group bond enthalpies (nearly all to H, halogens or alkyls, and none of them to Ga or In), ωB97M-V is off by a mean of 10 kJ/mol (3.1%), and passes the marks that were set beforehand.", "check_of_the_search": "Of 139 random reactions that were searched again, with 2.5 times the effort and other random starts, 0 of 263 species and 2 of 32 saddles came out over 4 kJ/mol lower. The largest fall in a barrier was 41 kJ/mol (13%). The reaction enthalpies moved by a mean of 0.1 kJ/mol (0.04%). That leaves out 1 whose repeat hadn't ended.", "products_less_reactants": {"enthalpy_at_298_K_kJ_per_mol": {"ωB97M-V": 230.8, "PBE0-D3(BJ)": 225.3, "r²SCAN-D4": 223.1, "ωB97M(2)": 244.8, "CCSD(T)": 240.5}, "agreement": "The 5 values agree on its sign. They span 22 kJ/mol, or 9% of ωB97M-V's.", "its_parts_kJ_per_mol": {"ωB97M-V electronic energy": 249.7, "spin–orbit shift": -11.3, "PBE0-D3(BJ) zero-point energy": -9.9, "heating to 298 K": 2.2}, "PBE0-D3(BJ)_entropy_at_298_K_J_per_mol_K": 165, "ωB97M-V_Gibbs_energy_at_1_bar_kJ_per_mol": {"298 K": 182, "500 K": 147, "700 K": 113}, "D3(BJ)_dispersion's_part_of_PBE0's_value_kJ_per_mol": 13.5}, "the_broken_bond_in_PBE0-D3(BJ)": {"ligand": "OtBu", "distances_Å": {"Se–O": 1.76}, "bond_order": 0.94, "relaxed_force_constant_N_per_m": 372, "ligand's_intrinsic_charge_e": -0.28, "ligand's_Bader_charge_e": -0.44, "electronic_energy_to_part_the_unrelaxed_fragments_kJ_per_mol": 256, "their_relaxation_afterwards_kJ_per_mol": {"the rest": -3, "the ligand": -10}}, "ceilings_on_the_rate": {"method": "A rough ceiling, as no path was searched: the equilibrium constant, times the rate at which the two products would rejoin if every collision of hard spheres 5 Å across did so, and at most kT/h. A barrier to rejoining, a change of spin or the need to line up makes the real rate lower, perhaps by powers of ten. It's the forward rate alone, in the high-pressure limit, so a small molecule at a reactor's pressure can be far slower, and a surface far faster. The rates aren't checked against measurements, and an error of 10 kJ/mol changes one 8-fold at 300 °C. The methods share their entropies, whose error can be tenfold too, and isn't in the spread.", "200 °C": {"log10_of_the_rate_per_s": {"ωB97M-V": -7.0, "PBE0-D3(BJ)": -6.4, "r²SCAN-D4": -6.2, "ωB97M(2)": -8.5, "CCSD(T)": -8.1}, "spread_across_methods_in_powers_of_ten": 2.4, "in_ωB97M-V": {"set_by": "the products' parting", "ΔH_kJ_per_mol": 230, "log10_of_the_prefactor_of_exp(−ΔH/RT)_per_s": 18.4}}, "300 °C": {"log10_of_the_rate_per_s": {"ωB97M-V": -2.6, "PBE0-D3(BJ)": -2.1, "r²SCAN-D4": -1.9, "ωB97M(2)": -3.8, "CCSD(T)": -3.4}, "spread_across_methods_in_powers_of_ten": 2.0, "in_ωB97M-V": {"set_by": "the products' parting", "ΔH_kJ_per_mol": 229, "log10_of_the_prefactor_of_exp(−ΔH/RT)_per_s": 18.3}}, "400 °C": {"log10_of_the_rate_per_s": {"ωB97M-V": 0.6, "PBE0-D3(BJ)": 1.0, "r²SCAN-D4": 1.2, "ωB97M(2)": -0.5, "CCSD(T)": -0.2}, "spread_across_methods_in_powers_of_ten": 1.7, "in_ωB97M-V": {"set_by": "the products' parting", "ΔH_kJ_per_mol": 229, "log10_of_the_prefactor_of_exp(−ΔH/RT)_per_s": 18.3}}}, "species": [{"species": "SeCl(OtBu)", "name": "(tert-butoxo)chloroselenium", "formula": "C4H9ClOSe", "spin": "singlet", "starts_relaxed": {"by the learned potential": 32, "by DFT, until clearly higher": 1}, "in_PBE0-D3(BJ)": {"bonds_to_the_centre": [{"ligand": "Cl", "count": 1, "distances_Å": {"Se–Cl": 2.174}, "bond_order": 0.9, "relaxed_force_constant_N_per_m": 226, "ligand's_intrinsic_charge_e": -0.25}, {"ligand": "OtBu", "count": 1, "distances_Å": {"Se–O": 1.76}, "bond_order": 0.94, "relaxed_force_constant_N_per_m": 372, "ligand's_intrinsic_charge_e": -0.28}], "angles_degrees": {"Cl–Se–O": [103]}, "centre's_charge_e": {"intrinsic": 0.53, "Bader": 0.81}, "dipole_moment_D": 2.57, "highest_filled_level_eV": -6.51, "orbital_gap_eV": 4.66, "zero_point_energy_kJ_per_mol": 333.8, "entropy_at_298_K_J_per_mol_K": 403, "strongest_harmonic_infrared_bands_[cm⁻¹,km/mol]": [[402, 38], [887, 91], [1201, 91], [1393, 52], [3144, 60]], "atoms_Å": "Se 0.000 0.000 0.000; Cl 1.047 1.784 0.668; C -2.438 1.471 -2.839; C -1.119 0.852 -2.414; C 0.039 1.791 -2.688; C -0.908 -0.496 -3.076; O -1.303 0.667 -0.977; H -2.438 1.647 -3.916; H -2.593 2.422 -2.330; H -3.267 0.806 -2.595; H 0.115 1.977 -3.760; H 0.983 1.358 -2.353; H -0.106 2.743 -2.177; H -0.838 -0.378 -4.159; H 0.019 -0.957 -2.728; H -1.741 -1.165 -2.855"}}, {"species": "SeCl", "name": "selenium monochloride", "formula": "ClSe", "spin": "doublet", "⟨S²⟩_in_ωB97M-V": 0.753, "starts_relaxed": {"by the learned potential": 8, "by DFT, until clearly higher": 1}, "in_PBE0-D3(BJ)": {"bonds_to_the_centre": [{"ligand": "Cl", "count": 1, "distances_Å": {"Se–Cl": 2.117}, "bond_order": 1.16, "relaxed_force_constant_N_per_m": 298, "ligand's_intrinsic_charge_e": -0.13}], "centre's_charge_e": {"intrinsic": 0.13, "Bader": 0.3}, "centre's_intrinsic_spin_population": 0.89, "dipole_moment_D": 0.67, "highest_filled_level_eV": -6.81, "orbital_gap_eV": 2.36, "zero_point_energy_kJ_per_mol": 2.7, "entropy_at_298_K_J_per_mol_K": 245, "strongest_harmonic_infrared_bands_[cm⁻¹,km/mol]": [[455, 21]], "atoms_Å": "Se 0.000 0.000 0.000; Cl -0.009 -1.930 0.871"}}, {"species": "OtBu", "name": "tert-butoxyl radical", "formula": "C4H9O", "smiles": "CC(C)(C)[O]", "spin": "doublet", "⟨S²⟩_in_ωB97M-V": 0.754}], "run_times": ["search over shapes, conformers and spins, with the learned potential OrbMol-v2, 3 runs (2 to 16 atoms): 10 to 86 s each on 4 vCPUs (AMD EPYC, Intel Xeon).", "PBE0-D3(BJ) relaxations and vibrations, in the DFT code (16 atoms): 193 s on 8 vCPUs (AMD EPYC).", "single points in four functionals, with PBE0's charges and bond orders, in the DFT code (16 atoms): 160 s on 8 vCPUs (AMD EPYC).", "PBE0-D3(BJ) relaxations and vibrations, in the DFT code, 2 runs (2 to 14 atoms): 38 to 50 s each on 4 vCPUs (AMD EPYC).", "single points in four functionals, with PBE0's charges and bond orders, in the DFT code, 2 runs (2 to 14 atoms): 37 to 85 s each on 4 vCPUs (AMD EPYC).", "CCSD(T) in a triple-zeta basis, and MP2 in a quadruple-zeta one, in the DFT code, 2 runs (14 to 16 atoms): 158 to 224 s each on 16 vCPUs (AMD EPYC).", "CCSD(T) in a triple-zeta basis, and MP2 in a quadruple-zeta one, in the DFT code (2 atoms): 16 s on 4 vCPUs (AMD EPYC).", "PBE0-D3(BJ) single points of the two unrelaxed fragments, in the DFT code (14 atoms): 16 s on 4 vCPUs (AMD EPYC)."]}